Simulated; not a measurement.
{"formula": "CaSn(SO4)2", "space_group": "P-3m1", "property": "spin–orbit splittings at the band edges", "method": {"name": "r²SCAN with spin–orbit coupling", "program": "dft", "known_error": "In our tests on 11 semiconductors with no atom heavier than tellurium, r²SCAN's split-off energies were typically 5% under the measured ones (in Carrier and Wei, arXiv:cond-mat/0403409), while its gaps are usually too narrow, and its spin splittings have had only one test against measurement (Sakano et al., arXiv:1205.3005)."}, "notes": ["The bands, and so the gap, were made self-consistent with spin–orbit coupling, with no atom moved.", "The crystal has an inversion, which with time reversal keeps every level twofold, so no band's spins are split.", "The remaining notes are on the crystal's structure and ground state.", "The gap in r²SCAN is typically 20 to 30% too narrow, by our tests."], "values": {"r²SCAN_gap_without_the_coupling_eV": 3.93, "r²SCAN_gap_with_the_coupling_eV": 3.88, "valence_top_at": "H", "conduction_bottom_at": "M", "valence_spin_splitting_meV": 0, "valence_spin_splitting_coefficient_α_eV_Å": 0, "conduction_spin_splitting_meV": 0, "conduction_spin_splitting_coefficient_α_eV_Å": 0}, "structure": {"cell": {"a": 5.252, "c": 7.446}, "sites": [["Ca", "1a", 0, 0, 0], ["Sn", "1b", 0, 0, 0.5], ["S", "2d", "1/3", "2/3", 0.1841], ["O", "2d", "1/3", "2/3", 0.9878], ["O", "6i", 0.1792, 0.8208, 0.2511]], "relaxed_in": "r²SCAN", "starting_structure": "a calculated one from the Alexandria database"}, "ground_state": {"method": "r²SCAN", "program": "dft", "energy_above_hull_meV_per_atom": 130, "magnetic_order": "none"}, "notes_on_the_results": {"notes": ["Without the coupling, neither edge is a threefold level that lies clear of the other bands, so no split-off energy is given."]}, "run_times": {"this_property": ["r²SCAN+SOC single point with band energies (12 atoms, 75 k-points, with a search for the band edges over many further k-points): 7 s on 16 vCPUs (AMD EPYC)."]}}